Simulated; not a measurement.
{"formula": "RbBiZnF6", "space_group": "P-31c", "property": "effective masses", "method": {"name": "r²SCAN without spin–orbit coupling or phonons, as the bare bands' conductivity masses, averaged over each edge's carriers at 300 K", "program": "The DFT code and BoltzTraP2 26.3.1"}, "notes": ["A carrier's mass is the harmonic mean over directions.", "The distance to the next band is the least at one k-point, among the states within 0.1 eV of the edge.", "Spin–orbit coupling on its heavy atoms can change the masses markedly.", "Spin–orbit coupling splits a degenerate valence top, and can make the holes' density-of-states mass lighter.", "Values are capped at 50 mₑ. A heavier mass is only rough, and the interpolation's noise can make it far too light.", "Coordinates of k are in the reciprocal axes of the conventional cell.", "The remaining notes are on the crystal's structure and ground state.", "Without spin–orbit coupling, the gap in r²SCAN of a compound of Pb, Bi or Po can be far wider than the real one, as it is in PbTe and Bi₂Te₃.", "With spin–orbit coupling a gap in r²SCAN is usually too narrow, so it needn't be nearer the real one than the gap without."], "caution": "Some of these results are doubtful; see the notes after them.", "values": {"electron_mass_mₑ": 1.2, "electron_masses_by_direction_mₑ": {"in the ab plane": 1.1, "along c": 1.4}, "electron_density_of_states_mass_mₑ": 1.2, "effective_density_of_conduction_states_at_300_K_per_cm3": 3.1e+19, "conduction_bottom_at": "Γ", "distance_to_the_next_conduction_band_eV": 0.21, "hole_mass_mₑ": 9.3, "hole_masses_by_direction_mₑ": {"in the ab plane": 6.3, "along c": "over 50"}, "hole_density_of_states_mass_mₑ": 21, "effective_density_of_valence_states_at_300_K_per_cm3": 2.5e+21, "valence_top_at": "near k = (0.33, 0.33, 0.02)", "distance_to_the_next_valence_band_eV": 0.0}, "structure": {"cell": {"a": 5.834, "c": 11.673}, "sites": [["Rb", "2b", 0, 0, 0], ["Bi", "2c", "1/3", "2/3", 0.25], ["Zn", "2d", "2/3", "1/3", 0.25], ["F", "12i", 0.029, 0.3936, 0.6519]], "relaxed_in": "r²SCAN", "starting_structure": "a calculated one from the Alexandria database"}, "ground_state": {"method": "r²SCAN", "program": "dft", "energy_above_hull_meV_per_atom": 82, "magnetic_order": "none"}, "notes_on_the_results": {"notes": ["Holes, whose edge lies at a point near k = (0.33, 0.33, 0.02): 6.35 mₑ in the ab plane and 160 along c, with a harmonic mean of 9.35. Their density-of-states mass, with all bands and valleys, is 21.3 mₑ. Two bands meet at the edge, to within 5 meV."], "on_the_method": {"known_error": "We have no test on bands as narrow as its holes', whose masses depend strongly on the functional, and whose real carriers often hop as small polarons."}}, "run_times": {"this_property": ["r²SCAN single point with band energies, 4 runs (18 atoms, 32 k-points): from 14 s (bands at 1 k-point) to 26 s (bands at 29 k-points) on 4 vCPUs (Intel Xeon), summing to 78 s.", "r²SCAN single point with band energies, 3 runs (18 atoms, 32 k-points): from 21 s to 47 s (both of those: bands at 320 k-points) on 16 vCPUs (Intel Xeon), summing to 93 s.", "BoltzTraP2, band interpolation and Boltzmann transport (18 atoms, 4 bands, 199 irreducible k-points): 10 s on 4 vCPUs (AMD EPYC).", "Together these used 31 vCPU-minutes."]}}